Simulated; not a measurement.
{"formula": "Cr2O3", "space_group": "R-3c", "property": "electronic permittivity and Born charges", "method": {"name": "HSE06 perturbation theory, with the ions held, on the structure from r²SCAN+U (U = 1 eV on Cr), in its magnetic order", "program": "dft", "known_error": "In our tests of HSE06 on 15 magnetic insulators, beside four in which it gave no value or didn't finish, the electronic permittivity was typically 6% from the measured one, and no crystal's mean error was much over 10%, except in two compounds of Eu, whose values were 20 and 51% too high."}, "notes": ["The indices and the reflectance, at normal incidence, hold well below the gap and above the vibrations, and the polarisability is by Clausius and Mossotti's relation. A single permittivity is a mean over directions, and the single index and the reflectance follow from the mean electronic permittivity. The principal indices are listed lowest first, and the birefringence is their spread.", "Tensors have x along a and y in the plane of a and b, and a Born tensor is that of the atom at its site's listed position, with a row for each direction of the field.", "The structure's stability wasn't tested in HSE06.", "The remaining notes are on the crystal's structure and ground state.", "In our tests on oxides, the gap in r²SCAN with a U missed measured ones by 0.5 eV on average, and was about as often too wide as too narrow.", "r²SCAN+U can choose the wrong magnetic order, or give one to a crystal that really has none."], "structure": {"cell": {"a": 4.966, "c": 13.635}, "sites": [["Cr", "12c", 0, 0, 0.1525], ["O", "18e", 0.3057, 0, 0.25]], "relaxed_in": "r²SCAN+U (U = 1 eV on Cr)", "starting_structure": "a measured one from the Crystallography Open Database"}, "values": {"electronic_permittivity": 5.23, "refractive_index": 2.29, "principal_refractive_indices": [2.273, 2.273, 2.314], "birefringence": 0.042, "reflectance_below_the_gap": 0.153, "electronic_polarisability_Å3_per_formula_unit": 6.78, "electronic_permittivity_tensor": [[5.16, 0, 0], [0, 5.16, 0], [0, 0, 5.36]], "born_charges_e": [{"site": "Cr", "mean": 3.23, "tensor": [[3.19, 0.21, 0], [-0.21, 3.19, 0], [0, 0, 3.31]]}, {"site": "O", "mean": -2.15, "tensor": [[-2.42, 0, 0], [0, -1.83, 0.79], [0, 0.93, -2.21]]}]}, "measured": ["The measured electronic permittivity is 5.97, along c, by spectroscopy (quoted by Wang et al., Surface Science, 2012).", "The measured electronic permittivity is 5.73, in the basal plane, by spectroscopy (quoted by Wang et al., Surface Science, 2012).", "Measured: electronic permittivity 6.5 (from n squared).", "Measured: electronic permittivity 6.5 (square of refractive index).", "Measured: refractive index 2.5 (at 589.3 nm, 293 K)."], "ground_state": {"method": "r²SCAN+U", "program": "dft", "energy_above_hull_meV_per_atom": 0, "magnetic_order": "antiferromagnetic"}, "run_times": {"this_property": ["HSE06 single point (10 atoms, 3×3×3 k-mesh, spin-polarised): 14 s on 16 vCPUs (Intel Xeon).", "HSE06 DFPT permittivity and Born charges with their ground state (10 atoms, 3×3×3 k-mesh, spin-polarised): 73 s on 16 vCPUs (Intel Xeon).", "Together these used 23 vCPU-minutes."]}}